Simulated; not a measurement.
{"formula": "NbNiAl", "space_group": "Imma", "property": "relaxed structure and formation energy", "method": {"name": "r²SCAN", "program": "dft", "known_error": "On alloys and other crystals with few anions or none in our tests, it missed measured formation enthalpies by 0.05 eV per atom and volumes by 1.5% on average. Its competing phases and elements may have used one too. Put on one zero, their energies agreed within 0.13 meV per atom in nine of ten, but about one magnetic run in fifty ended in another state."}, "notes": ["A learned potential took the relaxation's first steps, and DFT finished it. No distortion of lower symmetry was looked for, except any that an order of spins or orbitals brings, so the crystal may be unstable against one.", "The hull is built from a list of measured and predicted phases of these elements, in the same method. Most of those were relaxed by a learned potential and then loosely by DFT, which in a few left the potential's cell as it was.", "In our tests the cohesive energies of 22 transition metals missed by 0.4 eV per atom on average, and a compound carries its elements' errors in proportion.", "The states at the Fermi level are averaged over about 0.1 eV.", "The formation energy is relative to bcc Nb, ferromagnetic fcc Ni and fcc Al."], "caution": "Some of these results are doubtful; see the notes after them.", "values": {"formation_energy_eV_per_atom": -0.499, "energy_above_hull_meV_per_atom": 0, "cohesive_energy_eV_per_atom": 5.39, "band_gap_eV": 0.0, "states_at_fermi_level_per_eV_per_atom": 0.53, "unenhanced_sommerfeld_coefficient_mJ_per_K2_per_mol_of_atoms": 1.25, "density_g_per_cm3": 7.06, "volume_Å3_per_atom": 13.99, "magnetic_order": "antiferromagnetic", "kind_of_order_is_decided_in_this_method": true, "net_moment_μB_per_formula_unit": 0.0, "dimensions_of_bonding": 3, "is_polar": false, "nearest_neighbours_Å": {"Ni–Ni": 2.44, "Ni–Al": 2.45, "Nb–Ni": 2.84}, "neighbours": {"Nb": "6 Ni (2 at 2.84 and 4 at 2.92 Å), 6 Al (2 at 2.86 and 4 at 2.88 Å) and 4 Nb (2 at 2.98 and 2 at 3.04 Å)", "Ni": "2 Ni at 2.44 Å, 4 Al at 2.45 Å and 6 Nb (2 at 2.84 and 4 at 2.92 Å) [icosahedron]", "Al": "4 Ni at 2.45 Å, 2 Al at 2.51 Å and 6 Nb (2 at 2.86 and 4 at 2.88 Å) [icosahedron]"}, "lowest_mixture_of_other_formulas": [{"formula": "Ni2NbAl", "space_group": "P6_3/mmc", "share_of_atoms": 0.444, "formation_energy_eV_per_atom": -0.47, "structure_is_from": "Alexandria"}, {"formula": "Nb2NiAl3", "space_group": "P6_3/mmc", "share_of_atoms": 0.444, "formation_energy_eV_per_atom": -0.578, "structure_is_from": "OQMD"}, {"formula": "Nb2Ni", "space_group": "I4/mcm", "share_of_atoms": 0.111, "formation_energy_eV_per_atom": -0.169, "structure_is_by_analogy": true}], "energy_above_that_mixture_meV_per_atom": -14}, "structure": {"cell": {"a": 4.885, "b": 5.025, "c": 6.84}, "sites": [["Nb", "4e", 0, 0.25, 0.6247], ["Ni", "4c", 0.25, 0.25, 0.25], ["Al", "4a", 0, 0, 0]], "relaxed_in": "r²SCAN", "before_relaxation": {"source": "a calculated one from the Alexandria database", "space_group": "Imma", "cell": {"a": 4.904, "b": 5.064, "c": 6.896}, "sites": [["Nb", "4e", 0, 0.25, 0.6266], ["Ni", "4c", 0.25, 0.25, 0.25], ["Al", "4a", 0, 0, 0]]}}, "notes_on_the_results": {"notes": ["Another structure of this formula, one from the Materials Project in space group Amm2, lies 34 meV per atom above the crystal.", "The relaxed crystal is itself among the listed phases, one from Alexandria.", "DFT often gives a metal weak moments that the real one lacks, so this one's may not be real."]}, "run_times": {"relaxation_and_ground_state": ["The learned potential PET-OMat, first guess at the structure, which DFT may not use (6 atoms): 7 s on 4 vCPUs (Intel Xeon).", "r²SCAN single point, 13 runs: from 6 s (6 atoms, 7×7×7 k-mesh, light settings) to 29 s (6 atoms, 7×7×7 k-mesh, spin-polarised, light settings) on 4 vCPUs (AMD EPYC), summing to 3.2 min.", "r²SCAN single point, 4 runs (12 atoms, spin-polarised): from 11 s (256 k-points, light settings) to 23 s (500 k-points) on 16 vCPUs (AMD EPYC), summing to 63 s.", "r²SCAN relaxation, 2 runs (spin-polarised): 15 s (6 atoms, 8×8×8 k-mesh, 6 steps) and 27 s (12 atoms, 500 k-points, 4 steps) on 16 vCPUs (AMD EPYC).", "r²SCAN single point with band energies (12 atoms, 500 k-points, bands at 246 k-points, spin-polarised): 28 s on 16 vCPUs (AMD EPYC).", "Together these used 49 vCPU-minutes."]}}